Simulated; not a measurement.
{"property": "adsorption energy", "adsorbate": "BF3", "adsorbate_name": "boron trifluoride", "adsorbate_formula": "BF3", "surface": "Ru(0001), with a full layer of H in fcc hollows", "series": ["Adsorption of compounds of B on Ru(0001), with a full layer of H in fcc hollows, changing the ligands", "Adsorption of the compounds MF3 on Ru(0001), with a full layer of H in fcc hollows, changing the central atom M", "Adsorption of BF3 on Ru(0001), changing how the surface is ended"], "definition": "The energy of the slab with one adsorbate, less those of the relaxed clean slab and the free adsorbate, so that a negative one means binding. It has no zero-point, thermal or spin–orbit term.", "method": "Plane-wave PAW DFT, with a dipole correction and Gaussian smearing of 0.2 eV, extrapolated to none. r²SCAN+rVV10 relaxed the slabs at a cutoff of 570 eV with a shifted 2×2 mesh, and their energies are single points with a shifted 3×3 mesh. rev-vdW-DF2 and vdW-DF2 each relaxed the lowest structure and its references again, with no search of its own (so a looser form may be lower in it) and with the slab scaled to its own lattice, at 510 eV (570 for vdW-DF2). The free adsorbate is in a box, at Γ with 0.01 eV of smearing. The DFT code's cutoffs are the middle of a smooth edge, and its single points have its search for lower electronic states. The slab's runs have no spin.", "slab": "The slab was cut from the bulk crystal, with 4 atomic layers. The lowest 2 are held at the bulk's places. Its cell has 64 Ru and 16 H, and one adsorbate on one side, which is 0.99 per nm².", "search": "The learned potential PET-MAD with D3 and another learned potential proposed poses from 208 starts and 48 further moves. DFT took a few steps in 10 trials, and went on to relax 4. The search was for the whole molecule, and didn't look for its reactions, whose products may lie much lower. Starts were put in contact, so a barrier may lie between the gas and a structure here.", "known_errors": "This sort of face wasn't checked against measurements. On others r²SCAN+rVV10 mostly bound small adsorbates too strongly, with mean errors of 23% for atoms, radicals and CO on bare metals, 31% for other molecules there and 41% on bare conducting compounds. Against the RPA on its own structures, on Cu, Ru, Mo and TiN, r²SCAN+rVV10 bound molecules more strongly by 0.42 eV on average (44%, in 38 cases), and atoms and radicals by 0.45 eV (12%, in 17). rev-vdW-DF2 did so by 21% and 13%. In 70 random cases, two searches that were at least as thorough as this one differed by over 0.05 eV in five (by up to 1.2 eV, or about 50%), and in a sixth only one of them found a minimum with the molecule whole. So a lower structure is missed in a few per cent or more. In 25 cases, 1.3 to 2 times the area moved the energy by 0.02 eV on average (1%), and 0.19 at most. On ten metallic faces two more held layers moved CO's and O's energies by 0.06 eV on average (2%), and by 0.13 at most.", "adsorption_energy_eV": {"r²SCAN+rVV10": -0.26, "rev-vdW-DF2": -0.18, "vdW-DF2": -0.2}, "agreement": "The 3 functionals agree on the sign. They span 0.08 eV, or 31% of r²SCAN+rVV10's value.", "in_r²SCAN+rVV10": {"geometry": {"about": "A bond here is a distance within 0.4 Å of the sum of two covalent radii, or 0.3 Å with H.", "binding": "No atom of it is within bonding distance of the surface, and it has no ordinary hydrogen bond.", "pair_that_comes_nearest_to_a_bond_ang": {"adsorbate F to surface Ru": 3.6}, "height_of_its_lowest_B_over_the_outermost_Ru_ang": 3.57, "its_most_changed_bonds_free_and_adsorbed_ang": {"B–F": [[1.311, 1.313], [1.311, 1.313], [1.311, 1.313]]}, "largest_move_in_the_slab_but_for_H_ang": {"Ru": 0.0}, "shortest_distance_to_its_periodic_images_ang": 8.51}, "parts_of_the_energy_eV": {"straining_the_slab": 0.0, "straining_the_adsorbate": 0.0, "joining_the_two_in_those_shapes": -0.26}, "rVV10's_term_within_the_whole_eV": -0.18, "bader_charges_e": {"net_on_the_adsorbate's_atoms": -0.04}, "dipole_of_the_free_adsorbate_debye": 0.0, "work_function_clean_and_covered_eV": [5.08, 5.07], "d_band_centre_of_the_clean_site_from_the_fermi_level_eV": {"Ru": -1.82}, "vibrations": {"about": "Harmonic and unscaled. The slab is fixed. Modes against the surface are rough, and those under 100 cm⁻¹ aren't listed.", "free_per_cm": [1465, 1461, 886, 684, 477, 476], "adsorbed_per_cm": [1443, 1443, 880, 657, 472, 472], "change_of_zero_point_energy_on_adsorption_eV": 0.01}, "structure": {"about": "In Å, from the slab's nearest atom, with z along the outward normal.", "cell_ang": [[10.788, 0.0, 0.0], [-5.394, 9.343, 0.0], [0.0, 0.0, 24.0]], "adsorbate": ["B -1.36 -0.76 2.54", "F -1.37 0.55 2.56", "F -2.50 -1.42 2.56", "F -0.23 -1.42 2.56"], "nearest_atoms_of_the_slab": ["H 0.00 0.00 0.00", "H -2.71 0.00 0.00", "H -1.35 -2.34 0.00", "H -1.35 2.33 0.01", "H -4.05 -2.34 0.01", "H 1.34 -2.34 0.01", "Ru -1.36 0.78 -1.03", "Ru -0.01 -1.56 -1.03", "Ru -2.71 -1.56 -1.03", "H -4.05 2.33 0.01"]}}, "as_the_other_functionals_relaxed_it": {"rev-vdW-DF2": {"lattice_longer_by_percent": 0.5, "distance_from_its_F_to_Ru_ang": 3.78}, "vdW-DF2": {"lattice_longer_by_percent": 3.6, "distance_from_its_F_to_Ru_ang": 3.83}}, "orbital_levels_from_the_vacuum_eV": {"about": "An empty level within 1.2 eV of the vacuum is left out.", "r²SCAN+rVV10": {"free_adsorbate": {"highest_filled": -10.54}}}, "runs_below": "They are those on the slab with its adsorbate, and any that ran out of memory. The references' had like inputs, and are left out with their warnings. The first steps were stopped after six on purpose, which the DFT code can call a failure.", "run_times": ["relaxations with a learned potential, and not DFT (84 atoms): 17 s on one shared H100.", "search for poses with the learned potential PET-MAD-S 1.6.0 and D3 (84 atoms): 978 s on 16 vCPUs (AMD EPYC).", "r²SCAN+rVV10 first steps from several poses in the DFT code, 3 runs (84 atoms): 369 to 2,307 s each on 8 vCPUs (AMD EPYC, Intel Xeon).", "r²SCAN+rVV10 relaxation, 2 runs (84 atoms): 132 to 148 s each on 8 vCPUs (Intel Xeon).", "r²SCAN+rVV10 forces at displaced structures, for vibrations, in the DFT code (84 atoms): 4,284 s on 8 vCPUs (Intel Xeon).", "r²SCAN+rVV10 single point, 4 runs (84 atoms): 283 to 1,321 s each on 8 vCPUs (AMD EPYC, Intel Xeon).", "rev-vdW-DF2 relaxation (84 atoms): 265 s on 8 vCPUs (Intel Xeon).", "rev-vdW-DF2 single point (84 atoms): 146 s on 8 vCPUs (AMD EPYC).", "vdW-DF2 relaxation (84 atoms): 211 s on 8 vCPUs (Intel Xeon).", "vdW-DF2 single point (84 atoms): 204 s on 8 vCPUs (AMD EPYC)."]}